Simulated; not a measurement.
{"title": "Bi in place of Si, by its depth in H-covered Si(001)-2×1, strained by +1.5% in its plane", "sort": "surface segregation", "process": "epitaxy on Si from the vapour, or its doping, pretreatment or contamination", "equation": "Bi (deep) + Si (shallow) → Bi (shallow) + Si (deep)", "surface": "H-covered Si(001)-2×1, strained by +1.5% in its plane: rows of dimers, eight to a cell. Each dangling bond bears H.", "series": [{"series": "surface segregation, as the dopant changes (crystal: Si; face: (001)-2×1; cover: H; strain: strained by +1.5% in its plane)", "what_changes": "the dopant", "here": "Bi"}, {"series": "surface segregation, as the strain changes (dopant: Bi; crystal: Si; face: (001)-2×1; cover: H)", "what_changes": "the strain", "here": "strained by +1.5% in its plane"}, {"series": "surface segregation, as the cover changes (dopant: Bi; crystal: Si; face: (001)-2×1; strain: strained by +1.5% in its plane)", "what_changes": "the cover", "here": "H"}], "method": {"slab": "The slab has 14 atomic layers, and was built, before its strain, at the bulk's r²SCAN+rVV10 lattice constants. Its lowest two layers are held, as is the underside's ending of H. The top's reconstruction and cover were chosen, and weren't tested against others. The dopant was relaxed from the lattice's sites. No other form, such as an interstitial, was searched for. For this record DFT relaxed all but the 64 held atoms of the slab's 272 (BiSi₂₂₃H₄₈), in a periodic cell of 15.61 by 15.61 Å at 90° (2.44 nm²) that is 32.5 Å high.", "dft": "Plane-wave PAW DFT in our DFT code, with a cutoff of 510 eV (around which the plane waves fade out), the single k-point (0.25, 0.25), Gaussian smearing of 0.02 eV and a dipole correction. Each gas is one molecule in a box, at the same cutoff. Structures were converged on r²SCAN+rVV10's own forces, to 0.03 eV/Å unless a doubt says otherwise, by our optimiser, in which a learned potential only chooses the next point. Each energy is then a single point with a search for lower electronic states, magnetic ones included. The values in HSE06-D3(BJ), rev-vdW-DF2, RPBE and ωB97M-V are such single points on r²SCAN+rVV10's structures, and not those methods' own minima or saddles. RPBE has no dispersion term, so can put a state that dispersion binds, as it does a large adsorbed molecule, far too high.", "search": "Each slab was relaxed by DFT from the built lattice, with no search for rebuilt forms, so a lower form may exist.", "warnings": "The optimiser's points go through the program's interface for dynamics, which can warn of a trajectory's energy whenever the search jumps to an unrelated structure. A real change of electronic state at a given structure shows against its single point, and is then listed as a doubt."}, "known_errors": ["This sort of step missed our check against measurements. Against 6 measured segregation enthalpies on Si(001) and Ge(001), r²SCAN+rVV10 was off by 0.29 eV on average (53% of their mean size), and too low in 4. On the same structures the error was 0.30 eV (53%) in HSE06-D3(BJ), 0.26 eV (47%) in rev-vdW-DF2, 0.28 eV (51%) in RPBE. Of 9 differences over 0.3 eV between those cases, r²SCAN+rVV10 had the right sign in 8, and was off by 0.39 eV (72%) on average. The references are all one laboratory's, from growth that may not have reached equilibrium, and no compound was checked.", "On our structures, mostly of non-metals, VASP's single points repeated 133 of r²SCAN+rVV10's barriers to 0.008 eV on average (1% of their mean size), and 159 reaction energies to 0.012 eV (1%). A finer k-mesh moved such values by under 0.01 eV on average (under 1%), and by 0.17 eV at most.", "Segregation energies can depend more on the k-mesh than that average, where the dopant gives a carrier. A dopant can also give its carrier to the surface's own states, and its energy then needn't have levelled off by the deep reference's layer.", "Energies are electronic ones, extrapolated to no smearing, with no zero-point, thermal or entropy terms and no spin–orbit coupling. They hold for this slab and coverage, and the slab's size wasn't varied for this case."], "values": [{"quantity": "segregation energy to the top atomic layer", "definition": "The neutral slab's energy with the Bi atom there, less that with it in the ninth atomic layer, so it's negative where the shallower site is favoured. There is one Bi atom to 244 Å² of the face, so neither state is the dilute bulk's. In a covered site the Bi atom starts bonded to that site's H.", "eV": {"r²SCAN+rVV10": 0.26, "HSE06-D3(BJ)": 0.41, "rev-vdW-DF2": 0.14, "RPBE": 0.08}, "agreement": "The slab's 3 methods with dispersion agree on the sign, and span 0.27 eV, or 104% of r²SCAN+rVV10's value. RPBE, without dispersion, has the same sign as r²SCAN+rVV10."}, {"quantity": "segregation energy to the second atomic layer", "definition": "As for the value before, at this site.", "eV": {"r²SCAN+rVV10": -0.29, "HSE06-D3(BJ)": -0.17, "rev-vdW-DF2": -0.32, "RPBE": -0.37}, "agreement": "The slab's 3 methods with dispersion agree on the sign, and span 0.15 eV, or 52% of r²SCAN+rVV10's value. RPBE, without dispersion, has the same sign as r²SCAN+rVV10."}, {"quantity": "segregation energy to the third atomic layer (between the dimer rows)", "definition": "As for the value before, at this site.", "eV": {"r²SCAN+rVV10": -0.24, "HSE06-D3(BJ)": -0.18, "rev-vdW-DF2": -0.25, "RPBE": -0.28}, "agreement": "The slab's 3 methods with dispersion agree on the sign, and span 0.07 eV, or 29% of r²SCAN+rVV10's value. RPBE, without dispersion, has the same sign as r²SCAN+rVV10."}, {"quantity": "segregation energy to the third atomic layer (under a dimer row)", "definition": "As for the value before, at this site.", "eV": {"r²SCAN+rVV10": 0.1, "HSE06-D3(BJ)": 0.14, "rev-vdW-DF2": 0.09, "RPBE": 0.11}, "agreement": "The slab's 3 methods with dispersion agree on the sign, and span 0.05 eV. RPBE, without dispersion, has the same sign as r²SCAN+rVV10."}, {"quantity": "segregation energy to the fourth atomic layer (between the dimer rows)", "definition": "As for the value before, at this site.", "eV": {"r²SCAN+rVV10": -0.18, "HSE06-D3(BJ)": -0.12, "rev-vdW-DF2": -0.18, "RPBE": -0.21}, "agreement": "The slab's 3 methods with dispersion agree on the sign, and span 0.06 eV, or 33% of r²SCAN+rVV10's value. RPBE, without dispersion, has the same sign as r²SCAN+rVV10."}, {"quantity": "segregation energy to the fourth atomic layer (under a dimer row)", "definition": "As for the value before, at this site.", "eV": {"r²SCAN+rVV10": 0.22, "HSE06-D3(BJ)": 0.21, "rev-vdW-DF2": 0.21, "RPBE": 0.21}, "agreement": "The slab's 3 methods with dispersion agree on the sign, and span 0.01 eV, or 5% of r²SCAN+rVV10's value. RPBE, without dispersion, has the same sign as r²SCAN+rVV10."}, {"quantity": "segregation energy to the sixth atomic layer", "definition": "As for the value before, at this site.", "eV": {"r²SCAN+rVV10": -0.01, "HSE06-D3(BJ)": -0.02, "rev-vdW-DF2": -0.01, "RPBE": 0.0}, "agreement": "The slab's 3 methods with dispersion agree on the sign, and span 0.01 eV."}, {"quantity": "segregation energy to the top atomic layer, with that site's H gone to the gas as ½ H₂", "definition": "The energy of the slab with a bare Bi atom in its top layer and of half a H₂ molecule, less that of the wholly covered slab with the Bi atom in the ninth atomic layer.", "eV": {"r²SCAN+rVV10": -1.6, "HSE06-D3(BJ)": -1.5, "rev-vdW-DF2": -1.66, "RPBE": -1.83}, "agreement": "The slab's 3 methods with dispersion agree on the sign, and span 0.16 eV, or 10% of r²SCAN+rVV10's value. RPBE, without dispersion, has the same sign as r²SCAN+rVV10."}], "notes": ["HSE06-D3(BJ)'s values are less sure, since the program warned of the state “Bi in the third atomic layer (between the dimer rows)”, the state “Bi in the third atomic layer (under a dimer row)”, the state “Bi in the fourth atomic layer (between the dimer rows)”, the state “Bi in the fourth atomic layer (under a dimer row)”, the state “Bi in the sixth atomic layer” and the state “Bi in the ninth atomic layer” (gap may close)."], "states": {"about": "All of these are r²SCAN+rVV10's, unless a key names another method. An atom's number is its place in the cell, and a bonded neighbour is any atom within about 1.3 times the sum of the covalent radii, which at a saddle can be a mere contact. Bader's charges are left out where their basins were doubtful, and on a slab with covalent bonds between like atoms, where their signs can mislead. Löwdin's are on another scale, and are too positive by the electrons that their orbitals miss, as their mean shows. Atoms' moments are Hirshfeld's. A slab's gap and edges are those of the whole thin slab at its k-points, surface states and underside included, so they aren't the material's own. Those points omit Γ, so they can overstate even the slab's gap, and serve only to compare states. Where a molecule has no bound empty level, its LUMO is a state of its box. The dipole is the whole cell's, and is positive where its positive end is on top.", "each": [{"state": "Bi in the top atomic layer", "formula": "BiSi₂₂₃H₄₈", "forms_relaxed_by_dft": 1, "bonded_neighbours_Å": {"Bi11": "H271 1.85, Si23 2.74, Si27 2.74, Si12 2.77"}, "loewdin_charges_e": {"Bi11": 0.32, "mean of all atoms": 0.04}, "moments_muB": {"cell": 1.0, "H271": 0.12, "Si27": 0.12}, "gap_eV": {"r²SCAN+rVV10": 0.17, "HSE06-D3(BJ)": 0.33}, "band_edges_from_the_vacuum_eV": {"r²SCAN+rVV10": {"highest_filled": -3.86, "lowest_empty": -3.68}, "HSE06-D3(BJ)": {"highest_filled": -3.83, "lowest_empty": -3.5}}, "dipole_e_Å": 0.28, "positions_Å": "Bi11 8.50 7.80 24.61; Si12 11.26 7.80 24.33; Si23 7.88 5.65 23.03; Si27 7.88 9.96 23.03; H271 7.97 7.77 26.38"}, {"state": "Bi in the second atomic layer", "formula": "BiSi₂₂₃H₄₈", "forms_relaxed_by_dft": 1, "bonded_neighbours_Å": {"Bi23": "Si39 2.72, Si11 2.72, Si7 2.72, Si38 2.76"}, "loewdin_charges_e": {"Bi23": 0.21, "mean of all atoms": 0.04}, "moments_muB": {"cell": 1.0, "Si38": 0.15, "Si7": 0.13, "Si11": 0.13}, "gap_eV": {"r²SCAN+rVV10": 0.27, "HSE06-D3(BJ)": 0.44}, "band_edges_from_the_vacuum_eV": {"r²SCAN+rVV10": {"highest_filled": -3.99, "lowest_empty": -3.72}, "HSE06-D3(BJ)": {"highest_filled": -3.98, "lowest_empty": -3.54}}, "dipole_e_Å": 0.23, "positions_Å": "Si7 8.78 3.56 24.53; Si11 8.78 8.14 24.53; Bi23 7.75 5.85 23.49; Si38 5.62 5.85 21.72; Si39 9.78 5.85 21.68"}, {"state": "Bi in the third atomic layer (between the dimer rows)", "formula": "BiSi₂₂₃H₄₈", "forms_relaxed_by_dft": 1, "bonded_neighbours_Å": {"Bi38": "Si22 2.68, Si23 2.68, Si54 2.69, Si58 2.69"}, "loewdin_charges_e": {"Bi38": 0.26, "mean of all atoms": 0.04}, "moments_muB": {"cell": 1.0}, "gap_eV": {"r²SCAN+rVV10": 0.1, "HSE06-D3(BJ)": 0.21}, "band_edges_from_the_vacuum_eV": {"r²SCAN+rVV10": {"highest_filled": -3.82, "lowest_empty": -3.71}, "HSE06-D3(BJ)": {"highest_filled": -3.73, "lowest_empty": -3.52}}, "dipole_e_Å": 0.3, "positions_Å": "Si22 3.52 5.85 23.29; Si23 8.18 5.85 23.29; Bi38 5.85 5.85 21.96; Si54 5.85 3.68 20.37; Si58 5.85 8.02 20.37"}, {"state": "Bi in the third atomic layer (under a dimer row)", "formula": "BiSi₂₂₃H₄₈", "forms_relaxed_by_dft": 1, "bonded_neighbours_Å": {"Bi39": "Si55 2.63, Si59 2.63, Si23 2.66, Si24 2.66"}, "loewdin_charges_e": {"Bi39": 0.28, "mean of all atoms": 0.04}, "moments_muB": {"cell": 1.0}, "gap_eV": {"r²SCAN+rVV10": 0.09, "HSE06-D3(BJ)": 0.18}, "band_edges_from_the_vacuum_eV": {"HSE06-D3(BJ)": {"highest_filled": -3.71, "lowest_empty": -3.52}}, "dipole_e_Å": 0.29, "positions_Å": "Si23 7.75 5.85 23.32; Si24 11.76 5.85 23.32; Bi39 9.75 5.85 21.56; Si55 9.75 3.65 20.13; Si59 9.75 8.05 20.13"}, {"state": "Bi in the fourth atomic layer (between the dimer rows)", "formula": "BiSi₂₂₃H₄₈", "forms_relaxed_by_dft": 1, "bonded_neighbours_Å": {"Bi58": "Si74 2.68, Si75 2.68, Si42 2.69, Si38 2.69"}, "loewdin_charges_e": {"Bi58": 0.25, "mean of all atoms": 0.04}, "moments_muB": {"cell": 1.0}, "gap_eV": {"r²SCAN+rVV10": 0.11, "HSE06-D3(BJ)": 0.22}, "band_edges_from_the_vacuum_eV": {"r²SCAN+rVV10": {"highest_filled": -3.79, "lowest_empty": -3.68}, "HSE06-D3(BJ)": {"highest_filled": -3.7, "lowest_empty": -3.48}}, "dipole_e_Å": 0.3, "positions_Å": "Si38 5.85 5.61 22.09; Si42 5.85 9.99 22.09; Bi58 5.85 7.80 20.53; Si74 3.73 7.80 18.89; Si75 7.97 7.80 18.89"}, {"state": "Bi in the fourth atomic layer (under a dimer row)", "formula": "BiSi₂₂₃H₄₈", "forms_relaxed_by_dft": 1, "bonded_neighbours_Å": {"Bi59": "Si39 2.62, Si43 2.62, Si76 2.63, Si75 2.63"}, "loewdin_charges_e": {"Bi59": 0.27, "mean of all atoms": 0.04}, "moments_muB": {"cell": 0.99}, "gap_eV": {"r²SCAN+rVV10": 0.05, "HSE06-D3(BJ)": 0.14}, "band_edges_from_the_vacuum_eV": {"HSE06-D3(BJ)": {"highest_filled": -3.63, "lowest_empty": -3.49}}, "dipole_e_Å": 0.33, "positions_Å": "Si39 9.75 5.62 21.74; Si43 9.75 9.98 21.74; Bi59 9.75 7.80 20.28; Si75 7.51 7.80 18.90; Si76 12.00 7.80 18.90"}, {"state": "Bi in the sixth atomic layer", "formula": "BiSi₂₂₃H₄₈", "forms_relaxed_by_dft": 1, "bonded_neighbours_Å": {"Bi87": "Si102 2.64, Si75 2.65, Si71 2.65, Si103 2.66"}, "loewdin_charges_e": {"Bi87": 0.27, "mean of all atoms": 0.04}, "moments_muB": {"cell": 0.99}, "gap_eV": {"r²SCAN+rVV10": 0.08, "HSE06-D3(BJ)": 0.17}, "band_edges_from_the_vacuum_eV": {"HSE06-D3(BJ)": {"highest_filled": -3.71, "lowest_empty": -3.54}}, "dipole_e_Å": 0.23, "positions_Å": "Si71 7.75 3.68 19.21; Si75 7.75 8.02 19.21; Bi87 7.76 5.85 17.70; Si102 5.61 5.85 16.17; Si103 9.99 5.85 16.24"}, {"state": "Bi in the ninth atomic layer", "formula": "BiSi₂₂₃H₄₈", "forms_relaxed_by_dft": 1, "bonded_neighbours_Å": {"Bi139": "Si122 2.64, Si151 2.65, Si155 2.65, Si123 2.66"}, "loewdin_charges_e": {"Bi139": 0.27, "mean of all atoms": 0.04}, "moments_muB": {"cell": 1.0}, "gap_eV": {"r²SCAN+rVV10": 0.08, "HSE06-D3(BJ)": 0.18}, "band_edges_from_the_vacuum_eV": {"HSE06-D3(BJ)": {"highest_filled": -3.76, "lowest_empty": -3.58}}, "dipole_e_Å": 0.11, "positions_Å": "Si122 5.61 7.80 15.17; Si123 10.00 7.80 15.23; Bi139 7.82 7.80 13.71; Si151 7.81 5.63 12.19; Si155 7.81 9.97 12.19"}, {"state": "Bi in the top atomic layer, without that site's H", "formula": "BiSi₂₂₃H₄₇", "forms_relaxed_by_dft": 1, "bonded_neighbours_Å": {"Bi11": "Si23 2.70, Si27 2.71, Si12 2.75"}, "loewdin_charges_e": {"Bi11": 0.14, "mean of all atoms": 0.04}, "gap_eV": {"r²SCAN+rVV10": 1.28, "HSE06-D3(BJ)": 1.71}, "band_edges_from_the_vacuum_eV": {"r²SCAN+rVV10": {"highest_filled": -4.97, "lowest_empty": -3.69}, "HSE06-D3(BJ)": {"highest_filled": -5.19, "lowest_empty": -3.48}}, "dipole_e_Å": 0.22, "positions_Å": "Bi11 8.38 7.80 24.84; Si12 11.08 7.80 24.32; Si23 7.92 5.81 23.08; Si27 7.92 9.80 23.08"}, {"state": "H₂ in the gas", "formula": "H₂", "bonded_neighbours_Å": {"H1": "H2 0.74"}, "loewdin_charges_e": {"H1": 0.04, "mean of all atoms": 0.04}, "homo_lumo_gap_eV": {"r²SCAN+rVV10": 10.91, "HSE06-D3(BJ)": 11.48}}]}, "run_times": ["a run of our DFT code that needed more memory, 8 runs (272 atoms): 403 to 1,487 s each on 16 vCPUs (AMD EPYC, Intel Xeon).", "r²SCAN+rVV10 relaxation in our DFT code, with the learned potential PET-MAD choosing the steps, 8 runs (272 atoms): 389 to 1,165 s each on 32 vCPUs (AMD EPYC, Intel Xeon).", "r²SCAN+rVV10 single point in our DFT code, with a search for lower electronic states, 9 runs (271 to 272 atoms): 362 to 1,208 s each on 16 vCPUs (AMD EPYC, Intel Xeon).", "r²SCAN+rVV10 relaxation in our DFT code, with the learned potential PET-MAD choosing the steps (271 atoms): 212 s on 16 vCPUs (AMD EPYC).", "r²SCAN+rVV10 relaxation of a molecule in our DFT code, with the learned potential PET-MAD choosing the steps (2 atoms): 15 s on 8 vCPUs (AMD EPYC).", "r²SCAN+rVV10 single point of a molecule in our DFT code, with a search for lower electronic states (2 atoms): 18 s on 8 vCPUs (AMD EPYC).", "rev-vdW-DF2 single point in our DFT code, with a search for lower electronic states, 9 runs (271 to 272 atoms): 296 to 1,300 s each on 16 vCPUs (AMD EPYC, AMD EPYC 9755, Intel Xeon, Intel Xeon Platinum 8375C).", "RPBE single point in our DFT code, with a search for lower electronic states, 9 runs (271 to 272 atoms): 104 to 1,948 s each on 16 vCPUs (AMD EPYC, AMD EPYC 9755, Intel Xeon, Intel Xeon Platinum 8488C).", "HSE06-D3(BJ) single point in our DFT code, with a search for lower electronic states, 9 runs (271 to 272 atoms): 36 to 43 s each on one H100.", "ωB97M-V single point in our DFT code, with a search for lower electronic states (271 atoms): 143 s on one H100.", "rev-vdW-DF2 single point of a molecule in our DFT code, with a search for lower electronic states (2 atoms): 9 s on 8 vCPUs (AMD EPYC).", "RPBE single point of a molecule in our DFT code, with a search for lower electronic states (2 atoms): 6 s on 8 vCPUs (AMD EPYC).", "HSE06-D3(BJ) single point of a molecule in our DFT code, with a search for lower electronic states (2 atoms): 9 s on 8 vCPUs (AMD EPYC).", "ωB97M-V single point of a molecule in our DFT code, with a search for lower electronic states (2 atoms): 22 s on 8 vCPUs (AMD EPYC)."]}